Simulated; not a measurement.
{"formula": "Nd2WO6", "space_group": "P2_12_12_1", "property": "band gap under pressure", "method": {"name": "r²SCAN, from cells of slightly less and more volume with the shape and atoms relaxed, at 0 K", "program": "our DFT code", "known_error": "In our tests of r²SCAN on nine mostly stiff crystals without moments, the gap's dE/d ln V was on average 1.0 eV from the measured one and its dE/dP 7 meV per GPa, though a soft crystal's error per GPa can be many times that; none of those tests used our PAW files with 4f in the core."}, "notes": ["With 4f held in the core, the band edges are those of the other electrons, and the real crystal may have a 4f level between them.", "The slopes leave out spin–orbit coupling, which can change them.", "The remaining notes are on the crystal's structure and ground state.", "Nd is calculated as trivalent, with its 4f electrons held in the core, so their moment and levels are left out. Its PAW file is pslibrary's, regenerated with an added f projector that was set by agreement with VASP.", "The gap in r²SCAN is usually too narrow, but the 4f levels that are left out, above all Pr's and Tb's, can really lie inside a wide gap, and make the real one narrower still.", "The ground state's values with spin–orbit coupling are our DFT code's without it, plus the changes that VASP finds in r²SCAN, since our DFT code can't add it with our PAW files that hold 4f electrons in the core."], "caution": "Some of these results are doubtful; see the notes after them.", "values": {"gap_slope_with_pressure_meV_per_GPa": 4.5, "gap_slope_with_log_volume_eV": -0.59, "least_direct_gap_slope_with_log_volume_eV": -0.19, "hydrostatic_bulk_modulus_GPa": 133}, "structure": {"cell": {"a": 5.394, "b": 9.315, "c": 10.202}, "sites": [["Nd", "4a", 0.0253, 0.104, 0.4626], ["Nd", "4a", 0.0301, 0.2191, 0.8693], ["W", "4a", 0.0423, 0.4957, 0.3513], ["O", "4a", 0.066, 0.8505, 0.0244], ["O", "4a", 0.1708, 0.9504, 0.2848], ["O", "4a", 0.1842, 0.636, 0.241], ["O", "4a", 0.1939, 0.6355, 0.8219], ["O", "4a", 0.2195, 0.1098, 0.0642], ["O", "4a", 0.2476, 0.4102, 0.9897]], "relaxed_in": "r²SCAN", "starting_structure": "a calculated one from the Materials Project"}, "ground_state": {"method": "r²SCAN", "program": "our DFT code", "energy_above_hull_meV_per_atom": 0, "band_gap_eV": 3.8, "band_gap_with_spin_orbit_eV": 3.71, "magnetic_order_without_4f_moments": "none"}, "notes_on_the_results": {"notes": ["With 2% less and more volume (steps of 0.02 in ln V), and the shape and atoms relaxed, the pressure changes by +2.75 and −2.55 GPa, which is a bulk modulus of 133 GPa. Each 1% of volume changes a by 0.28%, b by 0.36% and c by 0.36%.", "The r²SCAN gap changes by +9 meV when squeezed and by −14 meV when stretched, so dE/d ln V is −0.59 eV and dE/dP is 4.5 meV per GPa.", "The least direct gap changes by +2 meV when squeezed and by −5 meV when stretched, so its dE/d ln V is −0.19 eV and its dE/dP is 1.4 meV per GPa. The two sides differ, so that slope is rough.", "A slope of under 1 eV in the volume is within the method's error, so even its sign is unsure."]}, "run_times": {"this_property": ["Our DFT code, r²SCAN relaxation in a fixed cell, 6 runs (36 atoms, 90 k-points): from 43 s (1 step) to 1.7 min (6 steps) on 16 vCPUs (AMD EPYC), summing to 7.8 min.", "Our DFT code, r²SCAN single point with band energies, 3 runs (36 atoms, 24 k-points): from 27 s (bands at 66 k-points) to 37 s (bands at 54 k-points) on 16 vCPUs (AMD EPYC), summing to 97 s.", "Together these used 2.5 vCPU-hours."]}}